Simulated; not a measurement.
{"series": "Ions by the loss of Br from SbBrX2, in the gas", "what_changes": "the ligand X", "about": "These values are gathered from the members' own records, and the series may have further members that aren't given here. A pair of members is compared in the methods that have both. The methods disagree on it if two put it in opposite orders, each by more than any stated margin, and it's otherwise too close to tell if one is within that margin. Signs are counted likewise. A percentage is null where the mean size is within the margin. Agreement between methods doesn't show that they're right.", "quantities": [{"quantity": "the threshold at 0 K of dissociative attachment, with the electron on what is lost, in eV", "methods_and_checks": ["A threshold is the least energy that an electron has to bring for the parts at rest, with no barrier or resonance calculated, and a negative one means that the step gives out energy. Single points in PySCF, in a triple-zeta basis with diffuse functions (quadruple zeta for CCSD(T)), on ωB97X-D3(BJ) structures, with a shared spin–orbit shift and, unless the value is vertical, zero-point energy. A member may never have been made. Each ion has the lowest form that any start reached. Other isomers weren't searched for, and may lie lower. Thresholds of attachment aren't checked against measurements."], "members": [{"member": "e⁻ + SbH2Br → SbH2 + Br⁻ (X = H)", "ωB97M-V": -0.64, "PBE0-D3(BJ)": -0.55, "r²SCAN-D4": -0.62, "B2GP-PLYP-D3(BJ)": -0.57, "CCSD(T)": -0.63}, {"member": "e⁻ + SbF2Br → SbF2 + Br⁻ (X = F)", "ωB97M-V": -0.3, "PBE0-D3(BJ)": -0.21, "r²SCAN-D4": -0.21, "B2GP-PLYP-D3(BJ)": -0.23, "CCSD(T)": -0.25}, {"member": "e⁻ + SbCl2Br → SbCl2 + Br⁻ (X = Cl)", "ωB97M-V": -0.54, "PBE0-D3(BJ)": -0.44, "r²SCAN-D4": -0.47, "B2GP-PLYP-D3(BJ)": -0.44, "CCSD(T)": -0.49}], "agreement": {"margin": 0.05, "all methods": {"on_each_member's_sign": {"agree": 3, "disagree": 0}, "on_each_pair's_order": {"agree": 3, "disagree": 0}}, "PBE0-D3(BJ) against ωB97M-V": {"on_each_member's_sign": {"agree": 3, "disagree": 0}, "on_each_pair's_order": {"agree": 3, "disagree": 0}, "mean_difference": 0.0933, "mean_absolute_difference_as_percent_of_the_mean_size": 18.9, "mean_absolute_difference_in_changes_between_members_as_percent_of_their_mean_size": 2.9}, "r²SCAN-D4 against ωB97M-V": {"on_each_member's_sign": {"agree": 3, "disagree": 0}, "on_each_pair's_order": {"agree": 3, "disagree": 0}, "mean_difference": 0.06, "mean_absolute_difference_as_percent_of_the_mean_size": 12.2, "mean_absolute_difference_in_changes_between_members_as_percent_of_their_mean_size": 20.6}, "B2GP-PLYP-D3(BJ) against ωB97M-V": {"on_each_member's_sign": {"agree": 3, "disagree": 0}, "on_each_pair's_order": {"agree": 3, "disagree": 0}, "mean_difference": 0.08, "mean_absolute_difference_as_percent_of_the_mean_size": 16.2, "mean_absolute_difference_in_changes_between_members_as_percent_of_their_mean_size": 8.8}, "CCSD(T) against ωB97M-V": {"on_each_member's_sign": {"agree": 3, "disagree": 0}, "on_each_pair's_order": {"agree": 3, "disagree": 0}, "mean_difference": 0.0367, "mean_absolute_difference_as_percent_of_the_mean_size": 7.4, "mean_absolute_difference_in_changes_between_members_as_percent_of_their_mean_size": 11.8}}}, {"quantity": "the threshold at 0 K of dissociative ionisation, in eV", "methods_and_checks": ["A threshold is the least energy that an electron has to bring for the parts at rest, with no barrier or resonance calculated, and a negative one means that the step gives out energy. Single points in PySCF, in a triple-zeta basis with diffuse functions (quadruple zeta for CCSD(T)), on ωB97X-D3(BJ) structures, with a shared spin–orbit shift and, unless the value is vertical, zero-point energy. A member may never have been made. Each ion has the lowest form that any start reached. Other isomers weren't searched for, and may lie lower. The check that follows covers only the members that are marked as within it. On 16 measured thresholds of dissociative ionisation (of halomethanes, three hydrides and three carbonyls), ωB97M-V is off by a mean of 0.25 eV (2.1%), which passes the limit of 3% that was set beforehand, as do its trends."], "members": [{"member": "e⁻ + SbH2Br → SbH2⁺ + Br + 2 e⁻ (X = H)", "ωB97M-V": 11.23, "PBE0-D3(BJ)": 11.45, "r²SCAN-D4": 11.58, "B2GP-PLYP-D3(BJ)": 11.28, "CCSD(T)": 11.23}, {"member": "e⁻ + SbF2Br → SbF2⁺ + Br + 2 e⁻ (X = F)", "ωB97M-V": 11.58, "PBE0-D3(BJ)": 11.76, "r²SCAN-D4": 11.82, "B2GP-PLYP-D3(BJ)": 11.63, "CCSD(T)": 11.6}, {"member": "e⁻ + SbCl2Br → SbCl2⁺ + Br + 2 e⁻ (X = Cl)", "ωB97M-V": 11.02, "PBE0-D3(BJ)": 11.15, "r²SCAN-D4": 11.19, "B2GP-PLYP-D3(BJ)": 11.07, "CCSD(T)": 11.05}], "agreement": {"margin": 0.05, "all methods": {"on_each_member's_sign": {"agree": 3, "disagree": 0}, "on_each_pair's_order": {"agree": 3, "disagree": 0}}, "PBE0-D3(BJ) against ωB97M-V": {"on_each_member's_sign": {"agree": 3, "disagree": 0}, "on_each_pair's_order": {"agree": 3, "disagree": 0}, "mean_difference": 0.177, "mean_absolute_difference_as_percent_of_the_mean_size": 1.6, "mean_absolute_difference_in_changes_between_members_as_percent_of_their_mean_size": 16.1}, "r²SCAN-D4 against ωB97M-V": {"on_each_member's_sign": {"agree": 3, "disagree": 0}, "on_each_pair's_order": {"agree": 3, "disagree": 0}, "mean_difference": 0.253, "mean_absolute_difference_as_percent_of_the_mean_size": 2.2, "mean_absolute_difference_in_changes_between_members_as_percent_of_their_mean_size": 32.1}, "B2GP-PLYP-D3(BJ) against ωB97M-V": {"on_each_member's_sign": {"agree": 3, "disagree": 0}, "on_each_pair's_order": {"agree": 3, "disagree": 0}, "mean_difference": 0.05, "mean_absolute_difference_as_percent_of_the_mean_size": 0.4, "mean_absolute_difference_in_changes_between_members_as_percent_of_their_mean_size": 0.0}, "CCSD(T) against ωB97M-V": {"on_each_member's_sign": {"agree": 3, "disagree": 0}, "on_each_pair's_order": {"agree": 3, "disagree": 0}, "mean_difference": 0.0167, "mean_absolute_difference_as_percent_of_the_mean_size": 0.1, "mean_absolute_difference_in_changes_between_members_as_percent_of_their_mean_size": 5.4}}}, {"quantity": "the threshold at 0 K of dissociative attachment, with the electron on what remains, in eV", "methods_and_checks": ["A threshold is the least energy that an electron has to bring for the parts at rest, with no barrier or resonance calculated, and a negative one means that the step gives out energy. Single points in PySCF, in a triple-zeta basis with diffuse functions (quadruple zeta for CCSD(T)), on ωB97X-D3(BJ) structures, with a shared spin–orbit shift and, unless the value is vertical, zero-point energy. A member may never have been made. Each ion has the lowest form that any start reached. Other isomers weren't searched for, and may lie lower. Thresholds of attachment aren't checked against measurements."], "members": [{"member": "e⁻ + SbH2Br → SbH2⁻ + Br (X = H)", "ωB97M-V": 1.28, "PBE0-D3(BJ)": 1.42, "r²SCAN-D4": 1.43, "B2GP-PLYP-D3(BJ)": 1.42, "CCSD(T)": 1.3}, {"member": "e⁻ + SbF2Br → SbF2⁻ + Br (X = F)", "ωB97M-V": 1.52, "PBE0-D3(BJ)": 1.72, "r²SCAN-D4": 1.85, "B2GP-PLYP-D3(BJ)": 1.67, "CCSD(T)": 1.61}, {"member": "e⁻ + SbCl2Br → SbCl2⁻ + Br (X = Cl)", "note": "The methods disagree on the spin of SbCl2⁻: the triplet is lower in PBE0-D3(BJ) and r²SCAN-D4, by up to 0.10 eV. The relaxed SbCl2⁻ is taken as the singlet in every method.", "ωB97M-V": 0.81, "PBE0-D3(BJ)": 1.03, "r²SCAN-D4": 1.12, "B2GP-PLYP-D3(BJ)": 0.97, "CCSD(T)": 0.88}], "agreement": {"margin": 0.05, "all methods": {"on_each_member's_sign": {"agree": 3, "disagree": 0}, "on_each_pair's_order": {"agree": 3, "disagree": 0}}, "PBE0-D3(BJ) against ωB97M-V": {"on_each_member's_sign": {"agree": 3, "disagree": 0}, "on_each_pair's_order": {"agree": 3, "disagree": 0}, "mean_difference": 0.187, "mean_absolute_difference_as_percent_of_the_mean_size": 15.5, "mean_absolute_difference_in_changes_between_members_as_percent_of_their_mean_size": 11.3}, "r²SCAN-D4 against ωB97M-V": {"on_each_member's_sign": {"agree": 3, "disagree": 0}, "on_each_pair's_order": {"agree": 3, "disagree": 0}, "mean_difference": 0.263, "mean_absolute_difference_as_percent_of_the_mean_size": 21.9, "mean_absolute_difference_in_changes_between_members_as_percent_of_their_mean_size": 25.4}, "B2GP-PLYP-D3(BJ) against ωB97M-V": {"on_each_member's_sign": {"agree": 3, "disagree": 0}, "on_each_pair's_order": {"agree": 3, "disagree": 0}, "mean_difference": 0.15, "mean_absolute_difference_as_percent_of_the_mean_size": 12.5, "mean_absolute_difference_in_changes_between_members_as_percent_of_their_mean_size": 2.8}, "CCSD(T) against ωB97M-V": {"on_each_member's_sign": {"agree": 3, "disagree": 0}, "on_each_pair's_order": {"agree": 3, "disagree": 0}, "mean_difference": 0.06, "mean_absolute_difference_as_percent_of_the_mean_size": 5.0, "mean_absolute_difference_in_changes_between_members_as_percent_of_their_mean_size": 9.9}}}]}